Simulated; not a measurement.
{"formula": "TaCoCuAl", "space_group": "F-43m", "property": "magnetic ground state among collinear orders", "method": {"name": "r²SCAN", "program": "dft", "known_error": "On metals of V to Ni other than oxides and halides in our tests, it told rightly whether a magnet has a net moment or is an antiferromagnet in 82 of 96, made strong magnets' net moments 14% too large on average, and gave moments to 13 of 22 that have no magnetic order. Its competing phases and elements may have used any of our builds. Put on one zero, their energies agreed within 0.13 meV per atom in nine of ten, but about one magnetic run in fifty ended in another state."}, "notes": ["The moments are spins alone, and a site's is that within a sphere whose radius is about 0.4 of its atom's shortest bond.", "The values with spin–orbit coupling rest on a further run, with no atom moved and the spins started along c. All the others leave it out.", "r²SCAN puts the magnetic metals Cr, Fe and Co too low in energy beside many of their compounds, so one that has been made can seem unstable, most of all where that element is among its competing phases.", "Plain r²SCAN's moments in the antiferromagnetic metals that we tested were about right where the measured ones are large, but 1 to 2 μB too high where those are about 2 μB or less. Plain r²SCAN also gives moments, small or large, to many metals that have no magnetic order.", "The ground state's two gaps alone don't show whether spin–orbit coupling has inverted the bands."], "caution": "Some of these results are doubtful; see the notes after them.", "values": {"magnetic_order": "antiferromagnetic", "kind_of_order_is_decided_in_this_method": true, "net_moment_μB_per_formula_unit": 0.0, "site_moments_μB": {"Co": [0.84, -0.84]}, "with_spin_orbit": {"sizes_of_spin_moments_μB": {"Co": 0.82}}, "without_it_on_the_same_k_points": {"sizes_of_spin_moments_μB": {"Co": 0.83}}, "list_of_orders": [{"order": "the ground state's order (spins opposed in half of the Co–Co pairs at 4.21 Å)", "energy_meV_per_magnetic_atom": -26}, {"order": "no moments", "energy_meV_per_magnetic_atom": 0}, {"order": "parallel spins (0.6 μB on Co)", "energy_meV_per_magnetic_atom": 11.3}]}, "structure": {"cell": {"a": 5.969}, "sites": [["Ta", "4a", 0, 0, 0], ["Co", "4c", 0.25, 0.25, 0.25], ["Cu", "4d", 0.75, 0.75, 0.75], ["Al", "4b", 0.5, 0.5, 0.5]], "relaxed_in": "r²SCAN", "starting_structure": "a calculated one from the Open Quantum Materials Database"}, "ground_state": {"method": "r²SCAN", "program": "dft", "energy_above_hull_meV_per_atom": 120}, "notes_on_the_results": {"notes": ["By their coarse meshes of k-points, the list's energies can be several meV off.", "Spins are opposed in half of the Co–Co pairs at 4.22 Å and in all at 5.97 Å. The spins form alternating (111) layers, 3.4 Å apart. Only some starts reach its moments, and DFT often gives such a metal moments that the real one lacks, so this one's may not be real.", "This is the lowest state found from six collinear starts. The list's distances and energies, per Co, are from rougher runs with fewer k-points, on the structure relaxed from parallel spins. With the two compared states relaxed and with the full k-points, this state lies 28 meV per Co below the state without moments."]}}